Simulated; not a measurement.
{"formula": "Ra2Ag5CmS6", "space_group": "C2/m", "property": "band gap", "method": {"name": "HSE06, without phonons or spin–orbit coupling, but for the values that name the coupling", "program": "dft", "known_error": "We have no test on such magnets, and in our tests on four magnetic dioxides of actinides HSE06 missed the measured gap by 0.3 eV on average."}, "notes": ["Whether the gap is direct is judged in the zone of the magnetic cell, which is twice as large as the crystal's primitive cell and folds its bands.", "That is with the moments along c, and is only an estimate, since a magnet's band edges may be other states in the two methods.", "The remaining notes are on the crystal's structure and ground state.", "Nearly all the compounds of Cm and Ra from which the hull is built are copies of like elements' compounds, so a missing competing phase is likelier than usual.", "r²SCAN can choose the wrong magnetic order, or give one to a crystal that really has none."], "structure": {"cell": {"a": 14.171, "b": 4.281, "c": 11.22, "beta": 94.09}, "sites": [["Ag", "2a", 0, 0, 0], ["Ag", "4i", 0.0223, 0, 0.2528], ["Ag", "4i", 0.3615, 0, 0.0401], ["Ra", "4i", 0.2508, 0, 0.7101], ["Cm", "2d", 0, 0.5, 0.5], ["S", "4i", 0.1259, 0, 0.4517], ["S", "4i", 0.1582, 0, 0.0923], ["S", "4i", 0.4199, 0, 0.2623]], "relaxed_in": "r²SCAN", "starting_structure": "a guess, made by putting other elements into another crystal's structure, with its cell estimated from like compounds, by learned potentials and a fit to DFT's volumes"}, "values": {"band_gap_eV": 2.25, "gap_type": "direct", "least_direct_gap_eV": 2.25, "band_gap_with_spin_orbit_eV": 2.24}, "ground_state": {"method": "r²SCAN", "program": "dft", "energy_above_hull_meV_per_atom": 0, "band_gap_eV": 1.71, "band_gap_with_spin_orbit_eV": 1.7, "magnetic_order": "antiferromagnetic"}, "notes_on_the_results": {"notes": ["The gap with spin–orbit coupling is HSE06's, less the 0.01 eV that the coupling takes from the gap in r²SCAN on this structure."]}, "run_times": {"this_property": ["HSE06 single point with band energies (28 atoms, 8 k-points, bands at 1 k-point, spin-polarised): 8.4 min on 32 vCPUs (Intel Xeon)."]}}